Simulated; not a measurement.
{"formula": "Cs2TiO3", "space_group": "Cmcm", "property": "effective masses", "method": {"name": "r²SCAN without spin–orbit coupling or phonons, as the bare bands' conductivity masses, averaged over each edge's carriers at 300 K", "program": "The DFT code and BoltzTraP2 26.3.1", "known_error": "We have no test on bands as narrow as its holes', whose masses depend strongly on the functional, and whose real carriers often hop as small polarons, while in our tests the electrons' masses of 12 semiconductors were 8% off HSE06's."}, "notes": ["A carrier's mass is the harmonic mean over directions.", "The distance to the next band is the least at one k-point, among the states within 0.1 eV of the edge.", "A density-of-states mass gives the effective density of states at 300 K, and can lie under the conductivity mass where a band isn't parabolic.", "Coordinates of k are in the reciprocal axes of the conventional cell.", "The remaining notes are on the crystal's structure and ground state.", "In a wide-gap oxide of Ti, V, Nb, Ta, Mo or W, the gap in r²SCAN is typically 0 to 15% below the measured edge of absorption, by our tests."], "caution": "Some of these results are doubtful; see the notes after them.", "values": {"electron_mass_mₑ": 1.5, "electron_masses_by_direction_mₑ": {"along c": 0.62, "along b": 3.7, "along a": 5.7}, "electron_density_of_states_mass_mₑ": 2.0, "effective_density_of_conduction_states_at_300_K_per_cm3": 7.1e+19, "conduction_bottom_at": "zone-boundary point k = (1, 0, 0)", "distance_to_the_next_conduction_band_eV": 0.29, "hole_mass_mₑ": 9.3, "hole_masses_by_direction_mₑ": {"along a": 7.4, "along b": 10, "along c": 11}, "hole_density_of_states_mass_mₑ": 6.7, "effective_density_of_valence_states_at_300_K_per_cm3": 4.4e+20, "valence_top_at": "zone-boundary point k = (1, 0, 0)", "distance_to_the_next_valence_band_eV": 0.03}, "structure": {"cell": {"a": 12.814, "b": 7.115, "c": 6.162}, "sites": [["Cs", "8g", 0.1553, 0.3011, 0.25], ["Ti", "4c", 0, 0.8464, 0.25], ["O", "4a", 0, 0, 0], ["O", "8g", 0.1146, 0.708, 0.25]], "relaxed_in": "r²SCAN", "starting_structure": "a calculated one from the Alexandria database"}, "ground_state": {"method": "r²SCAN", "program": "dft", "energy_above_hull_meV_per_atom": 13, "magnetic_order": "none"}, "notes_on_the_results": {"notes": ["HSE06 puts the conduction bottom at Γ, so the electrons' masses may differ from these.", "The remaining notes are on the crystal's structure and ground state.", "The crystal lies 13 meV per atom above another structure of this formula, one built by analogy with a form of Rb₂TiO₃, in space group Cmce."]}, "run_times": {"this_property": ["r²SCAN single point with band energies (12 atoms, 36 k-points, bands at 42 k-points): 15 s on 4 vCPUs (Intel Xeon).", "r²SCAN single point with band energies, 4 runs (12 atoms, 36 k-points): from 5 s (bands at 179 k-points) to 22 s (bands at 320 k-points) on 16 vCPUs, summing to 54 s.", "BoltzTraP2, band interpolation and Boltzmann transport (12 atoms, 6 bands, 439 irreducible k-points): 5 s on 4 vCPUs (Intel Xeon).", "Together these used 16 vCPU-minutes."]}}